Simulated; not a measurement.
{"formula": "YCo3Sn2", "space_group": "P6/mmm", "property": "Bader charges", "method": {"name": "r²SCAN, with Bader's analysis of the density", "program": "our DFT code", "known_error": "In our tests on over 100 crystals, our DFT code's and VASP's mean charges of an element differed by 0.01 e in the median, and by about 0.3 e at most, in perchlorates, where our DFT code's match a calculation with all the electrons."}, "notes": ["A Bader charge is not an oxidation state: in a salt it's usually smaller, and in an alloy it also counts how the atoms share the space.", "Our own script averages the atoms' charges, and gives any maximum of the density on a bond between two like atoms of a non-metal or metalloid to those atoms.", "Electrons between the atoms, as in an electride, count as an atom's unless the density has a maximum there.", "The values leave out spin–orbit coupling.", "The remaining notes are on the crystal's structure and ground state.", "r²SCAN puts the magnetic metals Cr, Fe and Co too low in energy beside many of their compounds, so one that has been made can seem unstable, most of all where that element is among its competing phases.", "r²SCAN can give a metal moments that are too large, or that the real one lacks, and can choose the wrong order."], "values": {"mean_charges_e": {"Y": 1.68, "Co": -0.42, "Sn": -0.2}, "mean_basin_volumes_Å3": {"Y": 16.5, "Co": 16.3, "Sn": 19.8}}, "structure": {"cell": {"a": 5.498, "c": 4.019}, "sites": [["Y", "1a", 0, 0, 0], ["Co", "3g", 0.5, 0, 0.5], ["Sn", "2c", "1/3", "2/3", 0]], "relaxed_in": "r²SCAN", "starting_structure": "a guess, made by putting other elements into a known structure and scaling its cell"}, "ground_state": {"method": "r²SCAN", "program": "our DFT code", "energy_above_hull_meV_per_atom": 280, "magnetic_order": "antiferromagnetic"}, "run_times": {"this_property": ["Our DFT code, r²SCAN single point with Bader charges (12 atoms, 486 k-points, spin-polarised): 19 s on 16 vCPUs (AMD EPYC)."]}}